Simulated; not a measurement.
{"formula": "RaYAgS3", "space_group": "C2/m", "property": "relaxed structure and formation energy", "method": {"name": "r²SCAN+rVV10", "program": "dft", "known_error": "On compounds with a large volume per atom in our tests, it missed measured formation enthalpies by 0.06 eV per atom and volumes by 1.7% on average."}, "notes": ["A learned potential took the relaxation's first steps, and DFT finished it. No distortion of lower symmetry was looked for, except any that an order of spins or orbitals brings, so the crystal may be unstable against one.", "The values with spin–orbit coupling rest on a further run, with no atom moved. All the others leave it out.", "The hull is built from a list of measured and predicted phases of these elements, in the same method. Most of those were relaxed by a learned potential and then loosely by DFT, which in a few left the potential's cell as it was.", "In our tests the cohesive energies of 22 transition metals missed by 0.4 eV per atom on average, and a compound carries its elements' errors in proportion.", "A label such as S1 counts that element's sites, in the structure's order.", "Our list of phases has no other structure of this formula, so none was compared.", "Nearly all the compounds of Ra from which the hull is built are copies of like elements' compounds, so a missing competing phase is likelier than usual.", "Radium has no stable isotope, so this crystal is radioactive.", "r²SCAN+rVV10 puts Cu's and Ag's filled d levels too high, so such a compound's gap is typically 0.6 to 1.1 eV too narrow, and can close."], "structure": {"cell": {"a": 17.609, "b": 4.085, "c": 8.647, "beta": 102.6}, "sites": [["Ag", "4i", 0.0176, 0, 0.7091], ["Ra", "4i", 0.3632, 0, 0.9299], ["Y", "4i", 0.3372, 0, 0.4219], ["S", "2a", 0, 0, 0], ["S", "2d", 0, 0.5, 0.5], ["S", "4i", 0.1739, 0, 0.795], ["S", "4i", 0.175, 0, 0.3716]], "relaxed_in": "r²SCAN+rVV10", "before_relaxation": {"source": "a guess, made by putting other elements into another crystal's structure, with its cell estimated from like compounds, by learned potentials and a fit to DFT's volumes", "space_group": "C2/m", "cell": {"a": 17.646, "b": 4.12, "c": 8.739, "beta": 103.14}, "sites": [["Ag", "4i", 0.0076, 0, 0.704], ["Ra", "4i", 0.362, 0, 0.9346], ["Y", "4i", 0.3378, 0, 0.423], ["S", "2a", 0, 0, 0], ["S", "2d", 0, 0.5, 0.5], ["S", "4i", 0.1725, 0, 0.7886], ["S", "4i", 0.1749, 0, 0.3745]]}}, "values": {"formation_energy_eV_per_atom": -1.85, "energy_above_hull_meV_per_atom": 19, "cohesive_energy_eV_per_atom": 4.92, "band_gap_eV": 1.35, "gap_is_direct": false, "least_direct_gap_eV": 1.39, "density_g_per_cm3": 5.68, "volume_Å3_per_atom": 25.29, "magnetic_order": "none", "formation_energy_with_spin_orbit_eV_per_atom": -1.849, "band_gap_with_spin_orbit_eV": 1.35, "least_direct_gap_with_spin_orbit_eV": 1.39, "dimensions_of_bonding": 3, "is_polar": false, "nearest_neighbours_Å": {"Ag–S": 2.6, "Y–S": 2.75, "Ra–S": 3.11}, "neighbours": {"Ag": "5 S (4 at 2.60 to 2.70 and 1 at 3.31 Å) [distorted AgS₅ trigonal bipyramid]", "Ra": "7 S at 3.11 to 3.31 Å", "Y": "6 S (4 at 2.75, 1 at 2.79 and 1 at 2.80 Å) [YS₆ octahedron, angles 83 to 96°]", "S1": "2 Ag at 2.60 Å (180° apart) and 4 Ra at 3.11 Å", "S2": "4 Ag at 2.70 Å and 2 Y at 2.80 Å", "S3": "1 Ag at 2.69 Å, 2 Y at 2.75 Å and 3 Ra (1 at 3.28 and 2 at 3.31 Å)", "S4": "3 Y (2 at 2.75 and 1 at 2.79 Å), 2 Ra at 3.26 Å and 1 Ag at 3.31 Å"}, "shortest_distances_of_other_pairs_Å": {"Ag–Ag": 3.53, "Ag–Y": 3.64, "Ag–Ra": 3.93}, "lowest_mixture_of_other_formulas": [{"formula": "RaY2S4", "space_group": "Pnma", "share_of_atoms": 0.467, "formation_energy_eV_per_atom": -2.468, "structure_is_by_analogy": true}, {"formula": "Ra2YAg5S6", "space_group": "C2/m", "share_of_atoms": 0.467, "formation_energy_eV_per_atom": -1.21, "structure_is_by_analogy": true}, {"formula": "RaS", "space_group": "Fm-3m", "share_of_atoms": 0.067, "formation_energy_eV_per_atom": -2.289, "structure_is_by_analogy": true}], "energy_above_that_mixture_meV_per_atom": 19}, "notes_on_the_results": {"notes": ["Through its 5 S, Ag shares edges with 1 Ag, 4 Ra and 4 Y, and corners with 5 Ag (Ag–S–Ag 98 to 180°), 1 Ra and 1 Y. Through its 7 S, Ra shares faces with 2 Ra, edges with 4 Ag, 3 Ra and 4 Y, and corners with 1 Ag, 2 Ra and 4 Y. Through its 6 S, Y shares edges with 4 Ag, 4 Ra and 4 Y, and corners with 1 Ag, 4 Ra and 1 Y (Y–S–Y 180°).", "The formation energy is relative to fcc Ag, bcc Ra, hcp Y (ferromagnetic in r²SCAN+rVV10, unlike the real metal; the moments lower that metal by about 40 meV per Y atom) and orthorhombic S₈.", "The relaxed crystal is itself among the listed phases, one built by analogy with a form of BaTbAgS₃.", "No moments survive from a start with parallel spins.", "The band gap is indirect, from Γ to the zone-boundary point k = (1, 0, 0). The least direct gap lies at the zone-boundary point k = (1, 0, 0). Here k is in the reciprocal axes of the conventional cell."]}, "run_times": {"relaxation_and_ground_state": ["The learned potential PET-MAD, first guess at the structure, which DFT may not use (12 atoms): 9 s on 4 vCPUs (Intel Xeon).", "r²SCAN+rVV10 single point, 2 runs (12 atoms): 27 s (25 k-points) and 66 s (36 k-points, spin-polarised) on 4 vCPUs (Intel Xeon).", "r²SCAN+rVV10 single point (12 atoms, 162 k-points): 20 s on 16 vCPUs (Intel Xeon).", "r²SCAN+rVV10 relaxation (12 atoms, 36 k-points, 9 steps): 55 s on 16 vCPUs (Intel Xeon).", "r²SCAN+rVV10 single point with band energies (12 atoms, 36 k-points, bands at 65 k-points): 12 s on 16 vCPUs (Intel Xeon).", "r²SCAN+rVV10 single point with band energies (12 atoms, 36 k-points, bands at 11 k-points): 40 s on 4 vCPUs (Intel Xeon).", "r²SCAN+rVV10+SOC single point with band energies (12 atoms, 25 k-points, bands at 11 k-points): 56 s on 16 vCPUs (Intel Xeon).", "Together these used 48 vCPU-minutes."]}}